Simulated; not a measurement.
{"material": "amorphous In₀.₆Zn₀.₄O₁.₃ on GaN", "family": "amorphous insulators on GaN and silicon carbide", "design": {"channel": "GaN", "host": "In", "guest": "Zn", "share": 0.4, "nitrogen": 0}, "what": "one cell of amorphous In₀.₆Zn₀.₄O₁.₃", "formula": "In32Zn21O69", "method": "Quenched from the melt with the learned potential PET-MAD, which also gave the vibrations, and relaxed with its cell in r²SCAN (our DFT code). The gap with vibrations is from one snapshot, so its difference from the gap at rest is noisy. A gap is at Γ. It passes over one filled level for every 20 anions, and up to as many empty ones that are spread over fewer than ten atoms. The optical permittivity is from r²SCAN in VASP.", "check_against_measurements": {"summary": "Barriers for holes were compared with 18 photoemission values from three groups, mostly of simple oxides on GaN. A change of insulator within one group's values was 0.63 eV off, against 1.03 eV for predicting no change, but among the metal oxides alone it was hardly better than predicting no change. Barriers for electrons failed the same check (1.6 eV off, no better than no change), and oxynitrides, the interface's own dipole and the other properties are unchecked.", "properties": {"barrier for holes": {"bar": "missed, with an error in a change of 0.63 eV, where 0.5 was allowed and predicting no change gives 1.03", "least_change_taken_as_resolved": "0.65 eV"}}, "failed": {"barrier for electrons": "an error in a change of 1.63 eV, against a bar of 0.50 and 1.60 for predicting no change"}}, "known_limit": "Against 12 measured cases on GaN and SiC, ten of this method's conduction edges were within about 0.8 eV, as often high as low. MgO's was about 3 eV too low, and that of an oxide of Al and Ti 1.5 eV too high. So a change in the barrier for electrons between insulators was no better than predicting none.", "caveats": ["By our own rule, a cell is partly crystallised if its cations' strongest Bragg peak is over half a perfect crystal's. Glassy ones have 0.15 to 0.4 of it, and some lie between.", "The hybrid's gaps of these glasses can miss those of real films by about 2 eV either way. Silica's is 9.9 eV against a measured 8.9 (Afanas'ev and Stesmans, 2000), and MgO's barriers on GaN are 2.3 eV for holes and 0.1 for electrons, against a measured 1.2 and 2.8 (Supardan and colleagues, 2019)."], "quench_ps": 14.1, "partly_crystallised": false, "density_g_cm3": 6.441, "optical_permittivity_zz": 4.698, "gap_ev": {"r2scan": 1.153, "hse06": 2.23, "dielectric_dependent_pbe0": 2.603, "dielectric_dependent_pbe0_with_vibrations": 2.484}, "cations": {"In": {"anions_around": 5.469, "median_bond_angstrom": 2.156}, "Zn": {"anions_around": 4.095, "median_bond_angstrom": 1.998}}, "largest_force_left_ev_angstrom": 0.035, "structure_from_learned_potential": {"lattice_angstrom": [[11.708, 0.0, 0.0], [0.0, 11.708, 0.0], [0.0, 0.0, 11.708]], "sites_fractional": [["Zn", 0.209, 0.1953, 0.9985], ["O", 0.4046, 0.2645, 0.3903], ["O", 0.045, 0.6507, 0.8123], ["O", 0.6154, 0.9186, 0.8061], ["In", 0.6774, 0.8409, 0.9527], ["O", 0.4377, 0.6695, 0.7794], ["O", 0.2963, 0.3441, 0.0541], ["In", 0.6844, 0.2877, 0.4953], ["In", 0.0119, 0.7786, 0.1937], ["Zn", 0.2494, 0.7259, 0.2289], ["Zn", 0.8808, 0.6367, 0.4135], ["O", 0.2543, 0.089, 0.2473], ["O", 0.779, 0.3806, 0.6091], ["In", 0.2592, 0.9131, 0.9283], ["O", 0.2436, 0.5952, 0.344], ["In", 0.5044, 0.8334, 0.1797], ["O", 0.0258, 0.6024, 0.1609], ["Zn", 0.9286, 0.3949, 0.5376], ["O", 0.7309, 0.0946, 0.2685], ["In", 0.6169, 0.7361, 0.4472], ["O", 0.076, 0.1698, 0.3819], ["O", 0.4717, 0.7869, 0.5449], ["O", 0.4776, 0.9934, 0.263], ["In", 0.8146, 0.9341, 0.2852], ["O", 0.2107, 0.6439, 0.5861], ["O", 0.1791, 0.3767, 0.2721], ["In", 0.0724, 0.062, 0.2363], ["O", 0.5697, 0.1493, 0.7062], ["O", 0.6528, 0.3802, 0.999], ["O", 0.9546, 0.9845, 0.3871], ["In", 0.5529, 0.7805, 0.711], ["In", 0.0479, 0.7296, 0.6482], ["O", 0.5998, 0.71, 0.2722], ["O", 0.8548, 0.754, 0.272], ["In", 0.226, 0.0191, 0.6582], ["In", 0.4348, 0.1203, 0.8305], ["O", 0.2525, 0.7314, 0.8825], ["O", 0.0404, 0.3697, 0.6671], ["In", 0.861, 0.7004, 0.8255], ["O", 0.3751, 0.7923, 0.3172], ["Zn", 0.7332, 0.7145, 0.1663], ["Zn", 0.4168, 0.4171, 0.478], ["O", 0.8285, 0.0313, 0.6236], ["Zn", 0.4489, 0.4964, 0.7966], ["Zn", 0.0172, 0.2245, 0.7676], ["O", 0.3515, 0.9661, 0.7773], ["Zn", 0.0427, 0.465, 0.2777], ["O", 0.3202, 0.1822, 0.6796], ["In", 0.6658, 0.0973, 0.095], ["O", 0.316, 0.0498, 0.4978], ["In", 0.3181, 0.9556, 0.3528], ["In", 0.9487, 0.1172, 0.5052], ["O", 0.726, 0.5796, 0.4347], ["O", 0.2722, 0.6219, 0.0992], ["O", 0.6699, 0.9172, 0.1199], ["O", 0.4752, 0.4348, 0.2023], ["In", 0.7182, 0.5482, 0.6283], ["In", 0.4494, 0.167, 0.553], ["O", 0.996, 0.5089, 0.4342], ["O", 0.6963, 0.7339, 0.6099], ["O", 0.947, 0.953, 0.159], ["O", 0.5242, 0.339, 0.5766], ["O", 0.9471, 0.7598, 0.4985], ["O", 0.281, 0.4781, 0.7832], ["In", 0.4794, 0.3474, 0.0243], ["Zn", 0.5745, 0.318, 0.7378], ["O", 0.6639, 0.3463, 0.3211], ["O", 0.9114, 0.8347, 0.7179], ["O", 0.0667, 0.4766, 0.9621], ["Zn", 0.9431, 0.182, 0.9876], ["Zn", 0.5163, 0.2797, 0.2733], ["O", 0.929, 0.3781, 0.1991], ["In", 0.8983, 0.4987, 0.079], ["In", 0.4033, 0.687, 0.9744], ["In", 0.9666, 0.4674, 0.8042], ["O", 0.8099, 0.2047, 0.084], ["O", 0.6007, 0.1359, 0.473], ["O", 0.1461, 0.8552, 0.2972], ["O", 0.3331, 0.0829, 0.9846], ["Zn", 0.7469, 0.2739, 0.9304], ["O", 0.1018, 0.8146, 0.0441], ["O", 0.8851, 0.5809, 0.6821], ["In", 0.3007, 0.4728, 0.1951], ["In", 0.6143, 0.5225, 0.2869], ["O", 0.4862, 0.5578, 0.4322], ["In", 0.1239, 0.6477, 0.9806], ["Zn", 0.2738, 0.6476, 0.7398], ["O", 0.7041, 0.8944, 0.4238], ["O", 0.2519, 0.3848, 0.5169], ["O", 0.8799, 0.0506, 0.8749], ["Zn", 0.1594, 0.5196, 0.4745], ["O", 0.1064, 0.9665, 0.8512], ["O", 0.0574, 0.112, 0.6516], ["O", 0.6122, 0.4791, 0.7599], ["O", 0.5152, 0.1952, 0.1315], ["O", 0.8522, 0.7991, 0.9816], ["O", 0.4502, 0.2987, 0.853], ["O", 0.7311, 0.5552, 0.1371], ["O", 0.8392, 0.538, 0.9189], ["In", 0.2314, 0.2437, 0.3754], ["In", 0.2249, 0.3342, 0.6883], ["In", 0.8145, 0.2611, 0.2574], ["Zn", 0.2152, 0.4091, 0.9257], ["O", 0.8998, 0.2946, 0.864], ["O", 0.1605, 0.2637, 0.8498], ["O", 0.6459, 0.132, 0.9201], ["O", 0.3689, 0.8478, 0.0615], ["O", 0.4687, 0.5223, 0.9629], ["O", 0.8594, 0.2555, 0.4367], ["O", 0.1356, 0.8814, 0.5899], ["In", 0.9782, 0.9339, 0.9772], ["In", 0.7179, 0.0609, 0.7664], ["O", 0.0743, 0.1271, 0.0656], ["Zn", 0.0621, 0.8695, 0.4435], ["In", 0.3539, 0.6791, 0.4642], ["Zn", 0.9735, 0.9875, 0.7383], ["In", 0.6523, 0.5503, 0.9491], ["Zn", 0.6063, 0.0214, 0.366], ["Zn", 0.8158, 0.8609, 0.573], ["Zn", 0.3873, 0.0865, 0.1413], ["O", 0.5725, 0.7232, 0.042], ["O", 0.6803, 0.6946, 0.8398]]}, "structure_after_r2scan": {"lattice_angstrom": [[11.256, -0.389, -0.311], [-0.389, 11.882, 0.238], [-0.311, 0.238, 11.883]], "sites_fractional": [["Zn", 0.1844, 0.129, 0.9371], ["O", 0.3865, 0.2897, 0.3902], ["O", 0.0457, 0.6772, 0.8289], ["O", 0.608, 0.9252, 0.794], ["In", 0.6622, 0.8551, 0.9536], ["O", 0.4354, 0.6577, 0.78], ["O", 0.3087, 0.3196, 0.0446], ["In", 0.6805, 0.2972, 0.4934], ["In", 0.0539, 0.7711, 0.2191], ["Zn", 0.3153, 0.6516, 0.2884], ["Zn", 0.8653, 0.6272, 0.393], ["O", 0.2564, 0.1214, 0.2538], ["O", 0.7688, 0.3842, 0.6199], ["In", 0.28, 0.8946, 0.928], ["O", 0.171, 0.6671, 0.3733], ["In", 0.508, 0.8367, 0.1872], ["O", 0.03, 0.6097, 0.1482], ["Zn", 0.9251, 0.3945, 0.5474], ["O", 0.7483, 0.082, 0.2935], ["In", 0.5625, 0.7234, 0.4349], ["O", 0.0372, 0.188, 0.3424], ["O", 0.4531, 0.8047, 0.553], ["O", 0.4688, 0.0021, 0.2187], ["In", 0.812, 0.914, 0.2781], ["O", 0.1806, 0.6211, 0.6135], ["O", 0.1945, 0.4287, 0.2799], ["In", 0.0765, 0.0534, 0.2432], ["O", 0.5806, 0.1607, 0.6934], ["O", 0.687, 0.3972, 0.005], ["O", 0.9515, 0.9745, 0.3946], ["In", 0.5498, 0.7784, 0.7059], ["In", 0.0325, 0.7175, 0.6471], ["O", 0.5845, 0.6883, 0.2602], ["O", 0.8691, 0.7466, 0.2674], ["In", 0.2398, 0.0111, 0.6429], ["In", 0.4632, 0.1101, 0.8398], ["O", 0.2666, 0.7159, 0.9009], ["O", 0.0174, 0.3706, 0.6891], ["In", 0.8685, 0.7323, 0.8297], ["O", 0.3934, 0.8031, 0.326], ["Zn", 0.7368, 0.6951, 0.1652], ["Zn", 0.3953, 0.4346, 0.4758], ["O", 0.7805, 0.0169, 0.5692], ["Zn", 0.445, 0.4851, 0.7861], ["Zn", 0.9673, 0.2399, 0.7942], ["O", 0.356, 0.9659, 0.778], ["Zn", 0.037, 0.4871, 0.2646], ["O", 0.3171, 0.1831, 0.6747], ["In", 0.6459, 0.0852, 0.1288], ["O", 0.3281, 0.043, 0.4921], ["In", 0.3373, 0.9711, 0.3395], ["In", 0.9412, 0.1053, 0.4989], ["O", 0.6992, 0.5681, 0.4376], ["O", 0.3101, 0.6234, 0.125], ["O", 0.6785, 0.9092, 0.1291], ["O", 0.4836, 0.4239, 0.1993], ["In", 0.7159, 0.5527, 0.6188], ["In", 0.4365, 0.1852, 0.5454], ["O", 0.9731, 0.4974, 0.4201], ["O", 0.6726, 0.7236, 0.5913], ["O", 0.9575, 0.9338, 0.1691], ["O", 0.5187, 0.3564, 0.5682], ["O", 0.9352, 0.7471, 0.4934], ["O", 0.278, 0.4516, 0.7721], ["In", 0.5023, 0.3443, 0.0253], ["Zn", 0.5876, 0.3245, 0.7275], ["O", 0.68, 0.3368, 0.3195], ["O", 0.918, 0.848, 0.6952], ["O", 0.1028, 0.4815, 0.9551], ["Zn", 0.9661, 0.2419, 0.0525], ["Zn", 0.5136, 0.2633, 0.2907], ["O", 0.9551, 0.3591, 0.1777], ["In", 0.8591, 0.4682, 0.0751], ["In", 0.4294, 0.6698, 0.9813], ["In", 0.9693, 0.4872, 0.8205], ["O", 0.8037, 0.194, 0.1048], ["O", 0.5735, 0.1543, 0.4409], ["O", 0.1564, 0.8998, 0.3126], ["O", 0.3348, 0.0672, 0.9795], ["Zn", 0.7358, 0.2492, 0.9524], ["O", 0.1313, 0.8249, 0.0567], ["O", 0.8859, 0.5912, 0.6916], ["In", 0.3073, 0.4494, 0.1523], ["In", 0.6249, 0.5065, 0.2835], ["O", 0.406, 0.5914, 0.4322], ["In", 0.1274, 0.6516, 0.0014], ["Zn", 0.2608, 0.6231, 0.7639], ["O", 0.684, 0.8704, 0.4032], ["O", 0.216, 0.3797, 0.5117], ["O", 0.8831, 0.0968, 0.7999], ["Zn", 0.1412, 0.5253, 0.4759], ["O", 0.1153, 0.9781, 0.8675], ["O", 0.0727, 0.0886, 0.6254], ["O", 0.613, 0.4864, 0.7545], ["O", 0.5206, 0.2072, 0.1404], ["O", 0.8494, 0.8579, 0.945], ["O", 0.4838, 0.288, 0.8574], ["O", 0.7798, 0.5414, 0.202], ["O", 0.852, 0.5701, 0.931], ["In", 0.2053, 0.2694, 0.3589], ["In", 0.1987, 0.3127, 0.6788], ["In", 0.8381, 0.2494, 0.2774], ["Zn", 0.2195, 0.3805, 0.9158], ["O", 0.8967, 0.3247, 0.9144], ["O", 0.14, 0.2481, 0.8397], ["O", 0.6318, 0.1081, 0.9432], ["O", 0.453, 0.8433, 0.0127], ["O", 0.4731, 0.508, 0.9549], ["O", 0.8606, 0.2545, 0.4621], ["O", 0.1691, 0.8503, 0.5802], ["In", 0.9993, 0.9486, 0.0012], ["In", 0.718, 0.0541, 0.728], ["O", 0.0658, 0.1173, 0.0594], ["Zn", 0.0592, 0.8646, 0.4473], ["In", 0.289, 0.7349, 0.5082], ["Zn", 0.9913, 0.9915, 0.7422], ["In", 0.6595, 0.5584, 0.9157], ["Zn", 0.6621, 0.0264, 0.4323], ["Zn", 0.8049, 0.8418, 0.5506], ["Zn", 0.3649, 0.1188, 0.1302], ["O", 0.6277, 0.6895, 0.034], ["O", 0.6839, 0.7152, 0.8243]]}, "run_times": ["r²SCAN and HSE06 on the channel's crystal in our DFT code (4 atoms): 11 s on 16 vCPUs (Intel Xeon).", "melt, quench and vibrations of the glass with PET-MAD, 6 runs (122 atoms): 1,154 to 4,194 s each on 4 vCPUs (AMD EPYC, Intel Xeon).", "r²SCAN relaxation of the glass in our DFT code, 6 runs (122 atoms): 116 to 1,095 s each on 16 vCPUs (AMD EPYC, Intel Xeon).", "levels of the glass in our DFT code, once with HSE06 and twice with dielectric-dependent PBE0, 6 runs (122 atoms): 378 to 1,961 s each on 16 vCPUs (AMD EPYC, Intel Xeon).", "melt and quench of the insulator on the channel with PET-MAD, 10 runs (308 atoms): 1,093 to 2,309 s each on 16 vCPUs (AMD EPYC, Intel Xeon).", "r²SCAN relaxation of the stack in our DFT code, 10 runs (398 atoms): 388 to 979 s each on 16 vCPUs (AMD EPYC, Intel Xeon)."]}